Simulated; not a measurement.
{"formula": "NaErS2", "space_group": "R-3m", "property": "lattice thermal conductivity", "of": {"temperature_K": 300}, "method": {"name": "the phonons' Boltzmann equation with three-phonon, four-phonon and isotope scattering, and wave-like tunnelling between branches, on forces from r²SCAN", "program": "Our DFT code, phono3py 4.13 and FourPhonon 1.3, with our own scripts for the force constants", "known_error": "In our test of r²SCAN near 300 K on 44 crystals that are bonded in three dimensions, it lay typically 13% above single crystals' measured values and 50% above polycrystals', and one in ten was off by a factor of 2."}, "notes": ["The conductivity is a mean over directions, for the perfect lattice as it is at 0 K, whether or not that survives to this temperature.", "The force constants were fitted to the forces in 108 randomly displaced supercells, with Born charges found by perturbation theory in our DFT code with r²SCAN.", "The strongest bonds set the cubic forces' share, which says little of a loosely held atom.", "The carriers' medians are weighted by the heat that each mode carries, and that of the free path needn't be the product of the other two. These medians follow whichever modes still carry the heat, so more scattering can raise them.", "The carriers' speed along a direction is only its part that way, and the figures that name no direction are of the mean.", "Branches are counted from the lowest at each wavevector.", "The phonons' mesh has 3,969 wavevectors, and a listed mode's share of the heat is that of all its equivalent wavevectors together. The modes nearest Γ also stand for the longer waves that the mesh misses, so their shares, and those of the lowest frequencies, depend on the mesh.", "Tunnelling between branches is in the conductivity, and is left out of the shares of the heat and of the medians.", "The grains' walls are taken to scatter every phonon. The values by axis within one grain have the bulk crystal's tunnelling.", "The 4f levels of Er, which scatter phonons and hold heat in a real crystal, are left out.", "Wavevectors q are in the reciprocal axes of the conventional cell.", "Our tests of these vibrations against measurement had no crystal with a partly filled 4f shell in the core.", "The remaining notes are on the crystal's structure and ground state.", "Er is calculated as trivalent, with its 4f electrons held in the core, so their moment and levels are left out. Its PAW file is pslibrary's, regenerated with an added f projector that was set by agreement with VASP.", "The gap in r²SCAN is usually too narrow, but the 4f levels that are left out, above all Pr's and Tb's, can really lie inside a wide gap, and make the real one narrower still."], "caution": "The crystal's structure or ground state is in some doubt; see the notes after the results.", "structure": {"cell": {"a": 3.931, "c": 19.821}, "sites": [["Na", "3a", 0, 0, 0], ["Er", "3b", 0, 0, 0.5], ["S", "6c", 0, 0, 0.2421]], "relaxed_in": "r²SCAN", "starting_structure": "a measured one from the Crystallography Open Database"}, "values": {"conductivity_W_per_m_K": 4.4, "conductivity_by_axis_W_per_m_K": {"a": 5.5, "b": 5.5, "c": 2.2}, "isotopically_pure_conductivity_W_per_m_K": 4.4, "conductivity_in_100_nm_grains_W_per_m_K": 3.2, "conductivity_by_axis_within_one_100_nm_grain_W_per_m_K": {"a": 4.2, "b": 4.2, "c": 1.1}, "frequency_below_which_heat_is_carried_in_100_nm_grains_cm-1": {"50%": 79, "90%": 161}, "percent_of_heat_by_the_lowest_three_branches_in_100_nm_grains": 85, "lattice_thermal_diffusivity_mm2_per_s": 2.5, "isochoric_heat_capacity_MJ_per_m3_K": 1.75, "heat_carriers": {"median_free_path_nm": 20, "median_speed_km_per_s": 2.3, "median_lifetime_ps": 9.2, "percent_of_heat_capacity_that_carries_half_the_heat": 2.7}, "heat_carriers_along_the_best_direction": {"median_speed_km_per_s": 1.6, "median_lifetime_ps": 8.8, "percent_of_heat_capacity_that_carries_half_the_heat": 2.2}, "heat_carriers_along_the_worst_direction": {"median_speed_km_per_s": 1.9, "median_lifetime_ps": 31, "percent_of_heat_capacity_that_carries_half_the_heat": 0.09}, "frequency_below_which_heat_is_carried_cm-1": {"50%": 68, "90%": 136}, "percent_of_heat_by_frequency_cm-1": {"0 to 25": 17, "25 to 50": 18, "50 to 75": 22, "75 to 100": 22, "100 to 125": 10, "125 to 150": 3, "150 to 175": 2, "175 to 200": 1, "200 to 225": 2, "over 225": 4}, "percent_of_heat_by_branch": {"1": 17, "2": 33, "3": 38, "4": 2, "5": 2, "6": 1, "7 to 12": 6}, "modes_that_carry_the_most_heat": [{"branch": 3, "at": "q = (1/21, 0, 0)", "equivalent_wavevectors": 6, "frequency_cm-1": 24, "speed_km_per_s": 5.0, "lifetime_ps": 59, "percent_of_heat": 3.9}, {"branch": 3, "at": "q = (0, 0, 1/3)", "equivalent_wavevectors": 2, "frequency_cm-1": 22, "speed_km_per_s": 3.8, "lifetime_ps": 180, "percent_of_heat": 3.3}, {"branch": 2, "at": "q = (1/21, 0, 1/3)", "equivalent_wavevectors": 6, "frequency_cm-1": 19, "speed_km_per_s": 2.6, "lifetime_ps": 160, "percent_of_heat": 3.0}, {"branch": 1, "at": "q = (0, 1/21, 1/3)", "equivalent_wavevectors": 6, "frequency_cm-1": 20, "speed_km_per_s": 2.6, "lifetime_ps": 120, "percent_of_heat": 2.3}, {"branch": 2, "at": "q = (1/21, 0, 0)", "equivalent_wavevectors": 6, "frequency_cm-1": 14, "speed_km_per_s": 3.0, "lifetime_ps": 60, "percent_of_heat": 1.5}, {"branch": 1, "at": "q = (1/21, 0, 1/3)", "equivalent_wavevectors": 6, "frequency_cm-1": 19, "speed_km_per_s": 2.5, "lifetime_ps": 77, "percent_of_heat": 1.3}, {"branch": 3, "at": "q = (0, 1/21, 1/3)", "equivalent_wavevectors": 6, "frequency_cm-1": 30, "speed_km_per_s": 4.0, "lifetime_ps": 26, "percent_of_heat": 1.2}, {"branch": 3, "at": "q = (1/21, 1/21, 0)", "equivalent_wavevectors": 6, "frequency_cm-1": 40, "speed_km_per_s": 4.8, "lifetime_ps": 24, "percent_of_heat": 1.2}], "heat_capacity_weighted_anharmonic_linewidth_percent_of_frequency": 1.9, "cubic_forces_at_classical_thermal_displacements_percent_of_harmonic": 20, "four_phonon_percent_of_heat_carrying_phonons_scattering": 9, "tunnelling_percent_of_conductivity": 2}, "ground_state": {"method": "r²SCAN", "program": "our DFT code", "energy_above_hull_meV_per_atom": 0, "magnetic_order_without_4f_moments": "none"}, "notes_on_the_results": {"notes": ["The conductivity would be 12% higher without four-phonon scattering, and 2% lower in the relaxation-time approximation.", "Our own correction for the longest sound waves, which phono3py's mesh samples poorly, gives 8% of the conductivity.", "By the fitted force constants, the lowest optical mode at Γ is 122 cm⁻¹, moving the atoms mostly perpendicular to c, with 76% of its kinetic energy on Na and 20% on Er; and the lowest mode of the waves that double the cell, at q = (0, 0, 3/2), is 41 cm⁻¹, moving the atoms mostly perpendicular to c, with 80% of its kinetic energy on Er and 20% on S.", "A separate calculation of its harmonic spectrum, by frozen waves, found no imaginary mode at its own wavevectors.", "The remaining notes are on the crystal's structure and ground state.", "Learned potentials relaxed some other structures of this formula and put them higher, and DFT didn't calculate them, so one may still be lower."]}, "run_times": {"this_property": ["Drawing of randomly displaced supercells: 1 s on 4 vCPUs (AMD EPYC).", "Our DFT code, r²SCAN single point, 104 runs: from 10 s (16 atoms, 18 k-points) to 31 s (32 atoms, 12 k-points) on 4 vCPUs (AMD EPYC), summing to 35 min.", "Our DFT code, r²SCAN single point, 8 runs: from 10 s (28 atoms, 18 k-points) to 20 s (28 atoms, 20 k-points) on 16 vCPUs (AMD EPYC), summing to 1.9 min.", "Our DFT code, r²SCAN DFPT permittivity and Born charges with their ground state (4 atoms, 108 k-points, 256-point k-mesh for the field's response in a reduced basis, 400-point k-mesh for the sum of the electric susceptibility): 55 s on 4 vCPUs (AMD EPYC).", "phono3py and FourPhonon, phonon Boltzmann transport with three-phonon scattering and randomly sampled four-phonon processes, after a fit of force constants to given forces (4 atoms, 3,969 three-phonon q-points): 3.7 min on 16 vCPUs (Intel Xeon).", "Together these used 3.9 vCPU-hours."]}}